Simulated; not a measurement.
{"material": "amorphous Si₂₀As₉Te₇₁", "family": "selector and phase-change alloys", "design": {"base": "Te", "second": "Si", "second_percent": 20, "third": "As", "third_percent": 9, "fourth": null, "fourth_percent": 0}, "nominal_atomic_percent": {"As": 9.0, "Si": 20.0, "Te": 71.0}, "method": "One cell of this glass, which learned potentials quenched from the melt and DFT then relaxed. One cell's values scatter about the glass's. The melts were cooled under a load, which was chosen to bring six trial glasses near their measured densities. So fast a quench leaves more disorder than a real glass has, and the composition may really crystallise or unmix. VASP then calculated the cells in r²SCAN+rVV10 at one k-point, without spin. A cell counts as relaxed if no force is over 0.15 eV/Å. A learned potential proposes how the ions follow a strain or a field, and directions in which it slides are pinned. That can leave one cell's modulus a fifth too high. The moduli are Voigt's averages, an upper bound. Neighbours are counted within 0.4 Å of the sum of their covalent radii but not across four-membered rings, and their means are over the atoms. The mean bond length averages each kind of bond's median. The formation energy is from the elements' crystals and molecules, whose runs had their own cutoff and k-meshes, with no correction. The electrons' responses are plain r²SCAN's. The spectrum is of independent electrons on a finer mesh, with the empty bands raised by HSE06's shift. Tauc's line is fitted where α is 100,000 to 400,000 per cm. The index is at 1550 nm, from that spectrum alone. The index leaves out the defects' absorption, below the Tauc gap or under 0.25 eV in r²SCAN. A nearly gapless cell's index can be a fifth from the others'.", "check_against_measurements": {"summary": "Against measurements on chalcogenide films and glasses, this method's mean error, and its root-mean-square error in a change, were: density 3% low and 4% (32 cases, and 1 with no value); Young's modulus 14% low and 20% (32 cases); index 7% high and 11% (18 cases); dielectric constant κ 4% high and 24% (8 cases, and 2 with no value); Tauc gap 22% low and 29% (27 cases). Over amorphous materials of all sorts, they were 1% high and 2% for 50 bond lengths, and 1% high and 13% for 53 coordination numbers. Between like materials the Tauc gap did no better than predicting no change. There were too few cases to judge dielectric constant κ. No formation energy or thermal conductivity was compared.", "properties": {"density": {"bar": "met", "least_change_taken_as_resolved": "10%"}, "Young's modulus": {"bar": "missed, with an error in a change of 20%, against a bar of 13% and 44% for predicting no change", "least_change_taken_as_resolved": "22%"}, "refractive index": {"bar": "missed, with an error in a change of 11%, against a bar of 3.5% and 22% for predicting no change", "least_change_taken_as_resolved": "13%"}, "mean bond length": {"bar": "missed, with an error in a change of 2.7% among films, against a bar of 2% and 22% for predicting no change", "least_change_taken_as_resolved": "4%"}, "mean coordination number": {"bar": "missed, with an error in a change of 13% (15% among films), against a bar of 10% and 69% for predicting no change", "least_change_taken_as_resolved": "17%"}}, "failed": {"Tauc gap, between like materials": "an error in a change of 29%, against a bar of 9% and 24% for predicting no change"}}, "atoms_in_the_cell": {"As": 10, "Si": 20, "Te": 72}, "density_g_per_cm3": 4.946, "youngs_modulus_gpa": 21.28, "mean_coordination": 2.588, "mean_bond_length_angstrom": 2.618, "formation_energy_ev_per_atom": 0.05, "refractive_index": 3.845, "tauc_gap_ev": 0.924, "bulk_modulus_gpa": 15.449, "shear_modulus_gpa": 8.375, "hse06_gap_between_levels_at_gamma_ev": 0.942, "failures": ["It gave no response to a field. Its Born charges missed their sum rule by over 0.1 e an atom, as a stalled run's can, and it is left out."], "structure_from_the_learned_potential": {"cubic_cell_side_angstrom": 15.14, "positions_angstrom": {"As": [[3.905, 2.364, 4.901], [3.735, 4.302, 14.418], [4.511, 0.757, 6.689], [6.763, 11.872, 11.742], [8.424, 4.48, 13.835], [4.445, 8.756, 6.415], [12.552, 12.381, 14.137], [8.543, 5.408, 6.528], [10.988, 5.167, 9.491], [6.724, 8.269, 7.197]], "Si": [[0.889, 7.817, 0.287], [4.749, 12.317, 10.531], [7.117, 10.379, 8.222], [0.917, 10.668, 1.767], [6.351, 4.531, 6.128], [11.839, 14.565, 14.857], [3.639, 0.481, 3.454], [0.163, 14.363, 1.617], [4.434, 4.707, 12.165], [9.129, 12.909, 1.702], [11.661, 4.119, 3.239], [13.933, 11.497, 10.741], [9.783, 5.285, 0.452], [9.144, 11.047, 7.219], [5.282, 2.459, 14.126], [9.926, 3.469, 6.594], [3.338, 5.474, 7.343], [6.924, 6.388, 13.973], [9.6, 12.014, 5.134], [0.345, 5.2, 4.515]], "Te": [[1.117, 4.339, 6.786], [4.823, 11.518, 8.102], [0.713, 8.367, 6.602], [10.365, 12.878, 8.641], [5.47, 9.822, 13.742], [15.099, 5.536, 1.031], [0.49, 11.414, 4.134], [14.238, 13.457, 12.335], [2.277, 0.408, 12.16], [0.707, 14.827, 6.408], [2.391, 0.972, 8.234], [13.526, 0.9, 7.41], [14.462, 6.015, 9.818], [5.168, 6.071, 0.623], [2.66, 8.853, 1.764], [10.59, 11.876, 12.458], [4.061, 0.275, 14.539], [8.582, 5.927, 2.583], [7.798, 13.34, 14.741], [11.495, 3.478, 0.816], [7.675, 12.837, 3.743], [11.014, 7.326, 14.792], [12.266, 9.806, 11.611], [1.811, 7.563, 13.119], [3.695, 13.794, 5.208], [10.832, 14.734, 2.047], [12.115, 4.533, 7.217], [11.231, 10.44, 3.94], [13.926, 8.511, 8.566], [8.411, 5.662, 9.12], [2.779, 11.788, 12.013], [10.076, 0.326, 13.384], [12.314, 0.965, 11.283], [13.684, 13.149, 3.162], [14.226, 6.679, 12.449], [9.333, 1.58, 8.164], [10.812, 14.03, 6.115], [7.908, 9.859, 10.555], [2.092, 5.005, 2.7], [1.102, 2.851, 12.564], [4.763, 10.366, 4.343], [10.058, 2.438, 4.322], [7.353, 2.681, 0.382], [14.497, 1.981, 9.776], [13.804, 3.294, 4.256], [1.742, 12.736, 0.524], [1.411, 1.209, 2.547], [14.162, 9.515, 0.549], [4.548, 6.277, 5.173], [1.124, 12.435, 8.121], [5.756, 6.792, 11.751], [1.044, 10.243, 10.353], [2.384, 4.639, 10.698], [5.959, 2.749, 11.707], [10.18, 2.822, 10.547], [6.405, 2.834, 4.291], [11.133, 6.183, 12.253], [13.438, 12.138, 8.327], [3.261, 7.236, 9.077], [5.571, 0.051, 1.94], [14.444, 7.513, 4.362], [6.461, 8.713, 2.977], [5.553, 11.832, 0.474], [8.028, 8.638, 14.321], [5.016, 14.825, 10.474], [14.013, 0.724, 15.125], [8.328, 8.774, 5.152], [7.692, 14.011, 10.231], [10.472, 8.979, 7.388], [5.068, 3.773, 8.18], [10.335, 10.746, 1.313], [11.113, 6.53, 3.665]]}}, "structure_relaxed_by_dft": {"cubic_cell_side_angstrom": 15.219, "positions_angstrom": {"As": [[3.962, 1.958, 5.246], [3.865, 4.418, 14.471], [4.736, 0.035, 6.632], [6.75, 12.063, 11.736], [8.518, 4.547, 13.986], [4.465, 8.699, 6.478], [12.621, 12.47, 14.141], [8.548, 5.493, 6.405], [11.096, 5.538, 9.43], [6.753, 8.318, 7.279]], "Si": [[0.95, 7.806, 0.212], [4.64, 12.28, 10.6], [7.032, 10.491, 8.226], [0.957, 10.733, 1.662], [6.409, 4.424, 6.223], [11.884, 14.672, 14.821], [3.512, 0.352, 3.507], [0.118, 14.437, 1.493], [4.621, 4.702, 12.21], [9.208, 12.996, 1.657], [11.804, 4.242, 3.298], [13.943, 11.426, 10.651], [9.912, 5.372, 0.494], [9.008, 11.238, 7.183], [5.463, 2.633, 14.373], [9.99, 3.615, 6.634], [3.416, 5.391, 7.492], [7.044, 6.498, 14.034], [9.577, 12.333, 5.207], [0.467, 5.197, 4.6]], "Te": [[1.174, 4.307, 6.877], [4.717, 11.574, 8.153], [0.694, 8.497, 6.637], [10.054, 13.142, 8.796], [5.645, 9.984, 13.679], [0.107, 5.546, 1.134], [0.482, 11.503, 4.012], [14.144, 13.538, 12.13], [1.987, 14.802, 12.01], [0.437, 15.035, 6.452], [2.837, 0.171, 8.467], [13.542, 1.13, 7.639], [14.558, 5.815, 9.912], [5.236, 6.254, 0.565], [2.754, 8.948, 1.571], [10.666, 11.902, 12.506], [4.163, 0.514, 14.812], [8.699, 5.997, 2.626], [7.84, 13.465, 14.805], [11.655, 3.574, 0.873], [7.697, 12.968, 3.684], [11.141, 7.414, 14.89], [12.288, 9.793, 11.671], [1.759, 7.386, 13.111], [3.336, 13.601, 5.08], [10.919, 14.828, 1.966], [12.195, 4.688, 7.233], [11.238, 10.71, 4.131], [14.013, 8.339, 8.636], [8.53, 5.978, 8.988], [2.684, 11.56, 12.043], [10.145, 0.447, 13.387], [12.413, 1.384, 11.415], [13.703, 13.159, 2.969], [14.198, 6.662, 12.478], [9.35, 1.882, 8.374], [10.535, 14.416, 6.339], [7.903, 10.051, 10.549], [2.23, 5.002, 2.801], [1.873, 2.318, 12.68], [4.753, 10.274, 4.399], [10.166, 2.568, 4.342], [7.503, 2.872, 0.587], [14.722, 2.139, 9.925], [13.901, 3.364, 4.368], [1.714, 12.81, 0.387], [1.355, 1.183, 2.533], [14.289, 9.509, 0.504], [4.621, 6.2, 5.313], [0.78, 12.858, 8.236], [5.891, 6.819, 11.778], [0.92, 10.085, 10.316], [2.562, 4.452, 10.744], [6.188, 2.733, 11.942], [10.361, 3.268, 10.681], [6.323, 2.714, 4.377], [11.026, 6.397, 12.301], [13.32, 11.902, 8.223], [3.247, 7.102, 9.269], [5.474, 15.16, 1.94], [14.674, 7.536, 4.376], [6.565, 8.703, 3.062], [5.599, 11.946, 0.41], [8.161, 8.779, 14.314], [4.653, 14.86, 10.712], [14.083, 0.739, 15.082], [8.418, 8.943, 5.259], [7.605, 14.207, 9.989], [10.557, 9.343, 7.487], [5.119, 3.657, 8.27], [10.407, 10.797, 1.454], [11.2, 6.667, 3.681]]}}, "run_times": ["melt and quench on a learned NEP in LAMMPS, and an anneal on PET-MAD-S 1.6, 6 runs (98 to 102 atoms): 982 to 1,037 s each on 4 vCPUs (AMD EPYC).", "r²SCAN+rVV10 relaxation in VASP, 6 runs (98 to 102 atoms): 871 to 1,748 s each on 16 vCPUs (AMD EPYC, Intel Xeon).", "r²SCAN response to a field in VASP, with no result, 3 runs: 92 to 9,125 s each on 16 vCPUs (AMD EPYC).", "r²SCAN+rVV10 elastic constants in VASP, 6 runs (98 to 102 atoms): 1,036 to 1,328 s each on 16 vCPUs (AMD EPYC, Intel Xeon).", "HSE06 levels in VASP, 4 runs (98 to 102 atoms): 173 to 247 s each on 16 vCPUs (AMD EPYC).", "r²SCAN optical spectrum in VASP, 4 runs (98 to 102 atoms): 459 to 802 s each on 16 vCPUs (AMD EPYC, Intel Xeon).", "r²SCAN response to a field in VASP (102 atoms): 4,914 s on 16 vCPUs (AMD EPYC)."]}